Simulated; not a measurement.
{"formula": "Bi6SeO12", "space_group": "R-3", "property": "elastic stiffness", "method": {"name": "r²SCAN, from the stresses under strains of about 1% with the atoms relaxed, at 0 K", "program": "dft", "known_error": "In our tests of r²SCAN on semiconductors and insulators without moments, the bulk modulus was typically 6% from the measured one (167 crystals), and the shear modulus 4%, mostly too high (57)."}, "notes": ["The constants are the independent ones, in Voigt's notation, with x along a and y in the plane of a and b.", "The first three moduli are a polycrystal's, as Hill's means of Reuss's and Voigt's bounds, and they give the sound speeds and the Debye temperature. The hydrostatic bulk modulus is a single crystal's, in the limit of zero pressure. The minimum conductivity is Cahill's estimate of what vibrations alone would carry in the same solid fully disordered, at high temperature, and isn't the crystal's.", "An elastically stable crystal can still have unstable vibrations.", "The values leave out spin–orbit coupling.", "The remaining notes are on the crystal's structure and ground state.", "With spin–orbit coupling a gap in r²SCAN is usually too narrow, so it needn't be nearer the real one than the gap without."], "caution": "Some of these results are doubtful; see the notes after them.", "values": {"bulk_modulus_GPa": 76.8, "shear_modulus_GPa": 17.6, "young_modulus_GPa": 48.9, "poisson_ratio": 0.39, "elastically_stable": true, "elastic_constants_GPa": {"C11": 96.4, "C12": 51.7, "C13": 55.6, "C33": 214, "C44": 16.8, "C14": 13.9, "C15": -7.7}, "density_g_per_cm3": 8.81, "hydrostatic_bulk_modulus_GPa": 72.1, "bulk_modulus_bounds_GPa": [72.1, 81.4], "shear_modulus_bounds_GPa": [7.6, 27.5], "universal_anisotropy_index": 13, "bulk_over_shear_modulus": 4.37, "young_moduli_along_x_y_z_GPa": [26.1, 26.1, 172], "linear_compressibilities_along_x_y_z_per_TPa": [6.21, 6.21, 1.45], "longitudinal_sound_speed_km_per_s": 3.37, "transverse_sound_speed_km_per_s": 1.41, "mean_sound_speed_km_per_s": 1.6, "debye_temperature_K": 192, "minimum_lattice_thermal_conductivity_W_per_m_K": 0.56}, "structure": {"cell": {"a": 10.412, "c": 9.186}, "sites": [["Bi", "18f", 0.0471, 0.2372, 0.6597], ["Se", "3a", 0, 0, 0], ["O", "18f", 0.0363, 0.161, 0.8894], ["O", "18f", 0.0399, 0.203, 0.3922]], "relaxed_in": "r²SCAN", "starting_structure": "a calculated one from the Alexandria database"}, "ground_state": {"method": "r²SCAN", "program": "dft", "energy_above_hull_meV_per_atom": 103, "magnetic_order": "none"}, "notes_on_the_results": {"notes": ["The crystal is so anisotropic that its polycrystal's shear modulus, and what follows from that, is only a rough guide.", "The remaining notes are on the crystal's structure and ground state.", "Without spin–orbit coupling, a wide gap in r²SCAN of an oxide of Bi is typically within about 10% of the measured edge of absorption."]}, "run_times": {"this_property": ["r²SCAN relaxation in a fixed cell for the elastic constants, 2 runs (19 atoms, 80 k-points): 9 s (1 step) and 22 s (6 steps) on 16 vCPUs (AMD EPYC).", "r²SCAN relaxation in a fixed cell for the elastic constants, 3 runs (19 atoms, 80 k-points, 6 steps): 4 s each on one H100 GPU, summing to 12 s.", "Together these used 8.3 vCPU-minutes and 12 s of an H100."]}}